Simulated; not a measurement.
{"formula": "ZnSc4N2S", "space_group": "P-6m2", "property": "vacancy", "of": {"defect": "N vacancy", "charge": 0}, "method": {"name": "r²SCAN supercell, relaxed in a fixed cell", "program": "dft", "known_error": "In 25 pure metals the vacancy's energy was 0.3 eV from the measured one on average and up to 1.1 eV off; no alloy or metallic compound was checked, and of magnetic compounds only two oxides, whose O vacancies were 0.3 and 0.9 eV too high."}, "notes": ["It is in a supercell of 72 atoms that repeats every 9.9 Å.", "In the compound the chemical potential of N is at most its element's, and wherever it is lower, the vacancy costs less by as much."], "structure": {"cell": {"a": 3.3, "c": 12.816}, "sites": [["Zn", "1a", 0, 0, 0], ["Sc", "2g", 0, 0, 0.3618], ["Sc", "2h", "1/3", "2/3", 0.1727], ["N", "2i", "2/3", "1/3", 0.2719], ["S", "1d", "1/3", "2/3", 0.5]], "relaxed_in": "r²SCAN", "starting_structure": "a calculated one from the Open Quantum Materials Database"}, "values": {"formation_energy_with_its_atom_put_in_its_element_eV": 4.79, "the_same_with_no_atom_moved_eV": 5.14, "element_as": "N₂ molecules", "change_of_net_moment_muB": 0.0}, "ground_state": {"method": "r²SCAN", "program": "dft", "energy_above_hull_meV_per_atom": 107, "magnetic_order": "none"}, "notes_on_the_results": {"notes": ["Relaxing moves the nearest atoms: 6 Sc by 0.11 Å outwards on average.", "A learned potential (PET-OMat) gave DFT its first guess, and found no other low minimum by pushing the atoms around this vacancy."]}, "run_times": {"this_property": ["The learned potential PET-OMat, relaxations of a supercell with a vacancy (71 atoms, 1 defect position): 49 s on 16 vCPUs (AMD EPYC).", "r²SCAN relaxation in a fixed cell, 2 runs (3×3×3 k-mesh, 5 steps): 38 s (71 atoms) and 1.7 min (72 atoms) on 16 vCPUs.", "r²SCAN single point, 4 runs (71 atoms): from 18 s (3×3×3 k-mesh) to 3.0 min (180 k-points) on 16 vCPUs, summing to 6.8 min.", "r²SCAN single point, 2 runs (8 atoms): 13 s (243 k-points) and 38 s (1,620 k-points) on 4 vCPUs (Intel Xeon).", "Together these used 2.7 vCPU-hours.", "Its runs, timed or not, include those on the perfect crystal, but not any shared ones behind its element's energy."]}}